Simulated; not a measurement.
{"formula": "CsGa(SeO4)2", "space_group": "C2/m", "property": "refractive index and optical absorption", "method": {"name": "r²SCAN by independent particles, moved to HSE06's gap, without excitons, local fields, phonons or spin–orbit coupling", "program": "dft", "known_error": "In our tests on 54 crystals with direct gaps over 1.2 eV, it missed the refractive index measured below the gap by 3% on average, while Abbe numbers were about a quarter too high, and absorption near the edge was often only half the measured."}, "notes": ["The remaining notes are on the crystal's structure and ground state.", "The gap in r²SCAN is typically 20 to 30% too narrow, by our tests."], "structure": {"cell": {"a": 8.317, "b": 5.388, "c": 8.792, "beta": 96.78}, "sites": [["Cs", "2a", 0, 0, 0], ["Ga", "2c", 0, 0, 0.5], ["Se", "4i", 0.3781, 0, 0.6773], ["O", "4i", 0.2352, 0, 0.5307], ["O", "4i", 0.3187, 0, 0.8457], ["O", "8j", -0.0049, 0.2527, 0.6631]], "relaxed_in": "r²SCAN", "starting_structure": "a calculated one from the Open Quantum Materials Database"}, "values": {"refractive_index_at_long_wavelengths": 1.68, "electronic_permittivity": 2.81, "refractive_index_at_589_nm": 1.7, "refractive_index_at_589_nm_by_polarisation": {"along a": 1.69, "along b": 1.69, "perpendicular to the ab plane": 1.71}, "birefringence_at_long_wavelengths": 0.028, "birefringence_at_589_nm": 0.029, "abbe_number": 51, "onset_of_direct_absorption_at_1_per_μm_eV": 5.55, "onset_above_band_gap_eV": 0.47, "onset_of_direct_absorption_at_10_per_μm_eV": 6.43, "direct_absorption_at_589_nm_per_μm": 0, "efficiency_of_an_ideal_solar_cell_0.5_μm_thick_by_direct_absorption_percent": 0.0}, "ground_state": {"method": "r²SCAN", "program": "dft", "energy_above_hull_meV_per_atom": 0, "magnetic_order": "none"}, "notes_on_the_results": {"notes": ["Every transition is moved up by 1.30 eV, which makes the least direct gap 5.17 eV, as in HSE06. The band gap in HSE06 is 5.08 eV, and without phonons nothing is absorbed between the two.", "The transition across r²SCAN's least direct gap, at Γ, is forbidden or nearly so: its Kane energy 2|p|²/m is under 0.01 eV. The first transition at that point whose mean Kane energy is 1 eV or more lies 1.10 eV higher.", "Direct absorption that is under 1 per μm, but can still matter in a thick piece, begins at the least direct gap of 5.17 eV.", "Some polarisation reaches 1 per μm at 5.41 eV, and at 6.20 eV all of them do, a spread of 0.79 eV. The first polarisation lies along b and the last at 43° from c, 90° apart.", "Up to 12 eV, the mean ε₂, smoothed by 0.1 eV, has peaks of 2.0 at 7.6 eV, 2.3 at 8.3 eV, 3.1 at 10.3 eV and 3.0 at 11.5 eV.", "The onsets share the error of HSE06's gap. In our tests on crystals other than halides to which it gave 4 to 6 eV, HSE06 missed 14 measured band gaps by 0.4 eV on average, nearly always too narrow, and 28 edges of absorption by as much, either way."]}, "run_times": {"this_property": ["HSE06 single point with band energies (12 atoms, 30 k-points, bands at 4 k-points): 7 s on 16 vCPUs (AMD EPYC).", "r²SCAN single point with independent-particle optics (12 atoms, 96 k-points, 48-point k-mesh for the optics, 92 bands, k·p interpolation between the k-points): 40 s on 4 vCPUs (Intel Xeon).", "r²SCAN single point with independent-particle optics (12 atoms, 96 k-points, 1 k-point for the optics, 23 empty bands): 21 s on 4 vCPUs (Intel Xeon).", "Together these used 5.9 vCPU-minutes."]}}